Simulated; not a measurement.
{"formula": "EuRhTeO6", "space_group": "P-31c", "property": "orbital make-up of the electronic states", "method": {"name": "r²SCAN, with Löwdin's projections of the states", "program": "our DFT code", "known_error": "In our tests on 61 crystals, our DFT code and VASP agreed within 0.05 eV on a centre and 1 point on a share nine times in ten, but another choice of orbitals often changes a share by 10 to 60% of itself, and typically moves a centre by 0.1 eV, or by 0.3 for an early metal's d and 0.7 for a metal's p."}, "notes": ["Our DFT code projects the states on free atoms' orbitals, made orthogonal by Löwdin's method, and our own script averages over energy, so counts and shares are approximate.", "A shell's centre is the mean energy of the middle 80% of its filled states, over all its element's atoms, and its marks are the means around their 10% and 90% points. Its count includes its share of the bonds, so a formally empty shell has one too.", "What a shell has below the lowest energy that is counted, as in the 2s bands of N, O and F, is left out, so its count can be short.", "Energies are from the Fermi level, and states are counted down to −12 eV, or −17 for Te 5s. A shell may have gaps between its marks, so its centre is a mean and needn't be a level. Weight in a distant band can pull a mark far out, and the centre too.", "Densities of states are of both spins, and are converged to about 5%, except beside narrow peaks and in dips. Those at the Fermi level are averaged over about 0.1 eV, so beside a steep edge they take in its tail.", "The rest of the states lies in shells that aren't named, such as most elements' outer s, or in no orbital, as between the atoms. Most metals' empty p shells aren't projected on, so their neighbours' counts and shares take in part of that weight.", "The d shell of Eu is wide enough to take in part of the neighbours' states, so its weight in the filled states and at the Fermi level can be too high.", "These states are calculated without spin–orbit coupling, which would split Eu 4f and Te 5p.", "The remaining notes are on the crystal's structure and ground state.", "r²SCAN can make the volume of a compound of divalent Eu 5% too small. It also binds trivalent Eu too weakly, by about 0.6 eV for each Eu atom beyond its usual error, in our test against measurement.", "r²SCAN can choose the wrong magnetic order in a metal."], "caution": "The crystal's structure or ground state is in some doubt; see the notes after the results.", "values": {"filled_shells": {"Eu 5d": {"electrons_per_atom": 1.0, "centre_eV": -4.33, "lower_mark_eV": -7.0, "upper_mark_eV": -1.7}, "Eu 4f": {"electrons_per_atom": 6.3, "centre_eV": -1.04, "lower_mark_eV": -1.8, "upper_mark_eV": -0.6}, "Rh 4d": {"electrons_per_atom": 7.2, "centre_eV": -2.39, "lower_mark_eV": -6.1, "upper_mark_eV": -0.3}, "Te 5s": {"electrons_per_atom": 0.8, "centre_eV": -10.41, "lower_mark_eV": -10.6, "upper_mark_eV": -5.6}, "Te 5p": {"electrons_per_atom": 1.2, "centre_eV": -6.67, "lower_mark_eV": -7.1, "upper_mark_eV": -3.9}, "O 2p": {"electrons_per_atom": 4.9, "centre_eV": -3.88, "lower_mark_eV": -6.7, "upper_mark_eV": -1.7}}, "states_at_the_fermi_level_per_eV_per_atom": 0.35, "mean_states_per_eV_per_atom_in_ranges_from_the_fermi_level": {"−1.5 to 0 eV": 0.83, "−0.3 to 0 eV": 0.69, "0 to 0.3 eV": 0.37, "0 to 1.5 eV": 0.075}, "shares_at_the_fermi_level_percent": {"Eu 4f": 52, "Rh 4d": 26, "O 2p": 20, "the rest": 1}, "states_at_the_fermi_level_per_eV_per_atom_of_its_element": {"Eu 5d": 0.015, "Eu 4f": 1.63, "Rh 4d": 0.81, "Te 5s": 0.004, "Te 5p": 0.011, "O 2p": 0.1}}, "structure": {"cell": {"a": 5.205, "c": 10.087}, "sites": [["Eu", "2b", 0, 0, 0], ["Rh", "2c", "1/3", "2/3", 0.25], ["Te", "2d", "2/3", "1/3", 0.25], ["O", "12i", 0.0116, 0.3696, 0.6429]], "relaxed_in": "r²SCAN", "starting_structure": "a guess, made by putting other elements into another crystal's structure, and relaxing or resizing it with learned potentials"}, "ground_state": {"method": "r²SCAN", "program": "our DFT code", "energy_above_hull_meV_per_atom": 0, "magnetic_order": "ferromagnetic"}, "notes_on_the_results": {"notes": ["Within 1.5 eV of the Fermi level the density of states, per eV and atom and averaged over about 0.1 eV, is highest (1.60) at −0.75 eV. It stays above half of that from −0.93 to −0.18 eV. Within 1.5 eV of the Fermi level it is lowest (0.000) at +1.35 eV.", "The remaining notes are on the crystal's structure and ground state.", "Its Eu has a moment of about 6 μB, which marks it as trivalent, or nearly so. The real trivalent ion has no moment in its ground state, since its orbital moment, which is left out here, cancels its spin. r²SCAN also puts its one empty majority-spin 4f level at or just above the Fermi level, which closes any real gap or makes it far too narrow.", "A distortion to a lower symmetry strains the crystal by up to 0.4%, which is averaged out in the structure that is given.", "r²SCAN puts europium's filled 4f states too high, which often closes a gap, and then makes its magnetic order unreliable. In that functional the crystal's electrons nearly fill whole bands, so the real one may well be a semiconductor."]}, "run_times": {"this_property": ["Our DFT code, r²SCAN single point with density of states (18 atoms, 256 k-points, 1,575-point k-mesh for the density of states, spin-polarised): 21 min on 16 vCPUs (Intel Xeon)."]}}